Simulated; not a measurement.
{"material": "A free film of anatase (I4₁/amd) TiO2 with (100) faces, 8 layers of cations thick, in a 2×1 cell, at its crystal's own lattice, with 2 × (O replaced by 2 Cl) on each face of the cell", "series": ["A free film of anatase (I4₁/amd) TiO2 with (100) faces, 8 layers of cations thick, in a 2×1 cell, at its crystal's own lattice, with both faces ended alike. What changes is the ending."], "method": "Plane-wave PAW DFT in VASP 6.6.1, with static nuclei and a 600 eV cutoff, on a neutral periodic film of Ti32O60Cl8 with 14 Å of vacuum and a dipole correction. It was cut from the crystal's r²SCAN+rVV10 structure (indexed on a cell of 3.775, 3.775 and 9.530 Å at 90.0°, 90.0° and 90.0°), with a face of 7.549 × 9.530 Å at 90.0°. Energies are on a 2×1 k-mesh that is shifted off Γ. Levels are on a 2×2 one with Γ, which can miss a band's edge, and so are HSE06's energies, as differences from r²SCAN+rVV10's. One-shot HSE06 is HSE06's energy and levels on r²SCAN+rVV10's orbitals, without self-consistency. There is no vibrational energy, substrate or electrode. The learned potential PET-MAD, with an electrostatic term of ours, relaxed 761 arrangements of a face on 2 cuts of the crystal, with the inside held, and then 64 whole films. With its steps, r²SCAN+rVV10 relaxed 3 structures, and this is the lowest that keeps the phase. The others ended +0.24 and +0.28 eV from it. No larger cell was searched, and no other phase unless the film fell into it. Its cations were cut only as they can be in the face's smallest cell. Every atom was free, with no symmetry. The other functionals' values are single points on that structure and on its crystal's. By our own marks, a film keeps its phase if at most a twentieth of its middle layers' bonds break, as few are new, and as vectors they lie within 0.35 Å of the crystal's on average. A bond that moves by over 1.2 Å counts as broken.", "known_errors": ["We have no measured energy for this sort of ending.", "The crystals' ionisation energies in HSE06, one-shot or self-consistent, against 9 from photoemission on oxides and GaN: 7% off on average (our mark is 10%), and 3 are too large in size; the changes between them are 71% off (mark 50%), and 24 of 27 go the right way. This missed our marks.", "A search with twice the effort, from another seed, found a lower form, by over 0.02 J/m², in 3 of 34 films with an ending or moved ions that keep their phase. The largest gain was 0.09 J/m², or 8% of their mean surface energy.", "The records give the forms so found, but a film with no such start may have missed as much.", "In PBEsol, Quantum ESPRESSO's energies for each area differ from VASP's by 1.1% on average, in 82 of our bare films.", "On average over the 83 of our bare TiO2 films that had both, one-shot HSE06 differs from self-consistent HSE06 by 1.2% in the energy for each area, -0.04 eV (-0.4%) in the ionisation energy and +0.40 eV (+10.1%) in the gap.", "All these functionals put the anatase, brookite and α-PbO₂-type crystals under rutile, but calorimetry has the first two 27 and 7 meV per cation over it (Ranade et al., 2002), so comparisons of TiO2's phases are biased against rutile."], "thickness_at_the_crystal's_density_nm": 1.51, "r²SCAN+rVV10_phase": "Of the 120 bonds that its middle has as cut, it has broken 0, and it has made 0 new. As vectors they lie 0.12 Å from the crystal's. The coordination there is 5.8. So it keeps its phase.", "energies": {"about": "The film's energy over that of its crystal and the gases, for the area of its two faces, so it's their mean. The cell takes up 8 HCl and gives off 4 H2O, as free molecules at 0 K.", "surface_energy_J_per_m2": {"r²SCAN+rVV10": 0.386, "r²SCAN": 0.286, "PBEsol": 0.244, "LDA": 0.357, "one-shot HSE06": 0.248, "spread_as_percent_of_the_main_value": 37}, "the_compound's_usual_phase": "rutile (P4₂/mnm)", "the_film's_energy_over_that_phase's_crystal_and_the_gases_meV_per_cation": {"r²SCAN+rVV10": 104.0, "r²SCAN": 37.8, "PBEsol": 5.0, "LDA": 64.5, "one-shot HSE06": -21.0}, "its_own_crystal's_part_of_that_meV_per_cation": {"r²SCAN+rVV10": -4.3, "r²SCAN": -42.5, "PBEsol": -63.4, "LDA": -35.8, "one-shot HSE06": -90.5}, "coverage": "2.78 × (O replaced by 2 Cl) per nm²", "energy_of_the_change_from_the_bare_film_eV": {"for": "each (O replaced by 2 Cl)", "r²SCAN+rVV10": -1.309, "r²SCAN": -1.116, "PBEsol": -1.007, "LDA": -1.233, "one-shot HSE06": -0.989, "methods_agree_on_the_sign": "yes"}}, "r²SCAN+rVV10_stress": {"about": "The film's stress beyond its crystal's, as the mean of its two faces. It's positive where a face would shrink, and x is along the cell's first axis.", "surface_stress_N_per_m": {"xx": 1.81, "yy": 1.35, "xy": 0.0}}, "levels_eV": {"the_top's_vacuum_over_the_bottom's": {"r²SCAN+rVV10": 0.0, "r²SCAN": 0.0, "PBEsol": 0.0, "LDA": 0.0}, "about_the_edges": "Against the vacuum beside each face. The film's own edges are its last filled and first empty levels, wherever in the film they lie. The crystal's edges are those of the bulk, placed by the mean potential at the middle layers' cations, so they leave out surface states and confinement.", "the_film's_own_edges": {"r²SCAN+rVV10": {"top": {"ionisation_energy": 8.48, "electron_affinity": 5.83}, "bottom": {"ionisation_energy": 8.48, "electron_affinity": 5.84}, "gap": 2.65}, "one-shot HSE06": {"top": {"ionisation_energy": 9.05, "electron_affinity": 5.03}, "bottom": {"ionisation_energy": 9.06, "electron_affinity": 5.03}, "gap": 4.03}}, "the_crystal's_edges": {"r²SCAN+rVV10": {"top": {"ionisation_energy": 8.8, "electron_affinity": 6.25}, "bottom": {"ionisation_energy": 8.8, "electron_affinity": 6.25}, "gap": 2.55}, "one-shot HSE06": {"top": {"ionisation_energy": 9.49, "electron_affinity": 5.44}, "bottom": {"ionisation_energy": 9.5, "electron_affinity": 5.44}, "gap": 4.06}}, "change_in_the_crystal's_ionisation_energy_from_the_bare_film_as_the_faces'_mean": {"r²SCAN+rVV10": 1.39, "one-shot HSE06": 1.4, "methods_agree_on_the_sign": "yes"}}, "r²SCAN+rVV10_structure": {"about": "Coordinations are Hoppe's effective ones, with their weighted bond lengths. An anion's charge is Bader's, with its hydrogens'. A face's anions are those down to 1.2 Å under its outer layer of cations.", "space_group_within_0.05_A": "Pmn2_1", "its_cut_leaves_two_like_faces": true, "the_crystal": {"coordination": 6.0, "bond_A": 1.945, "bader_charge_e": 2.36, "anions": ["8 O on 3 cations at 1.95 Å, -1.18 e"]}, "layers_of_cations_from_the_top": {"coordination": [5.0, 5.5, 5.8, 5.9, 5.9, 5.8, 5.5, 5.0], "bond_A": [1.992, 1.946, 1.942, 1.944, 1.944, 1.942, 1.946, 1.992], "bader_charge_e": [2.27, 2.32, 2.35, 2.36, 2.36, 2.35, 2.32, 2.27]}, "spacings_between_them_A": [1.917, 1.903, 1.903, 1.89, 1.903, 1.903, 1.917], "their_changes_from_the_crystal's_percent": [1.6, 0.8, 0.8, 0.2, 0.8, 0.8, 1.6], "each_face's_anions_and_any_foreign_ones_inside": {"top": ["2 Cl on 1 cation at 2.21 Å, -0.52 e", "2 Cl on 2 cations at 2.48 Å, -0.58 e", "2 O on 2 cations at 1.81 Å, -1.01 e", "4 O on 3 cations at 1.97 Å, -1.19 e"], "bottom": ["2 Cl on 1 cation at 2.21 Å, -0.52 e", "2 Cl on 2 cations at 2.48 Å, -0.58 e", "2 O on 2 cations at 1.81 Å, -1.01 e", "4 O on 3 cations at 1.97 Å, -1.19 e"]}, "cell_A": [[7.549, 0.0, 0.0], [0.0, 9.53, 0.0], [0.0, 0.0, 32.3]], "fractional_positions": {"Cl": "0.0005 0.7677 0.7830; 0.5005 0.7677 0.7830; 0.7505 0.2965 0.7227; 0.2505 0.2965 0.7227; 0.0008 0.7965 0.2773; 0.5008 0.7965 0.2773; 0.2504 0.2678 0.2170; 0.7504 0.2678 0.2170", "Ti": "0.5005 0.7742 0.7145; 0.0005 0.7742 0.7145; 0.7507 0.5266 0.6983; 0.2507 0.5266 0.6983; 0.0006 0.0014 0.6517; 0.5006 0.0014 0.6517; 0.7507 0.2508 0.6425; 0.2507 0.2508 0.6425; 0.0007 0.7572 0.5920; 0.5007 0.7572 0.5920; 0.7506 0.5075 0.5843; 0.2506 0.5075 0.5843; 0.0006 0.0033 0.5324; 0.5006 0.0033 0.5324; 0.7507 0.2530 0.5261; 0.2507 0.2530 0.5261; 0.0007 0.7530 0.4739; 0.5007 0.7530 0.4739; 0.2507 0.5033 0.4676; 0.7507 0.5033 0.4676; 0.0006 0.0075 0.4157; 0.5006 0.0075 0.4157; 0.2507 0.2572 0.4080; 0.7507 0.2572 0.4080; 0.0007 0.7509 0.3575; 0.5007 0.7509 0.3575; 0.2507 0.5015 0.3483; 0.7507 0.5015 0.3483; 0.0007 0.0266 0.3017; 0.5007 0.0266 0.3017; 0.7507 0.2743 0.2855; 0.2507 0.2743 0.2855", "O": "0.7506 0.7255 0.7072; 0.2506 0.7255 0.7072; 0.5006 0.5541 0.7066; 0.0006 0.5541 0.7066; 0.0006 0.9635 0.7063; 0.5006 0.9635 0.7063; 0.0006 0.2173 0.6482; 0.5006 0.2173 0.6482; 0.0006 0.7957 0.6479; 0.5006 0.7957 0.6479; 0.2506 0.0491 0.6465; 0.7506 0.0491 0.6465; 0.7507 0.4641 0.6461; 0.2507 0.4641 0.6461; 0.0006 0.9622 0.5888; 0.5006 0.9622 0.5888; 0.7507 0.7120 0.5883; 0.2507 0.7120 0.5883; 0.0007 0.5457 0.5879; 0.5007 0.5457 0.5879; 0.7506 0.2956 0.5875; 0.2506 0.2956 0.5875; 0.0007 0.7957 0.5301; 0.5007 0.7957 0.5301; 0.7507 0.0460 0.5295; 0.2507 0.0460 0.5295; 0.0007 0.2122 0.5293; 0.5007 0.2122 0.5293; 0.7507 0.4619 0.5285; 0.2507 0.4619 0.5285; 0.0006 0.9620 0.4715; 0.5006 0.9620 0.4715; 0.2507 0.7122 0.4707; 0.7507 0.7122 0.4707; 0.0007 0.5460 0.4705; 0.5007 0.5460 0.4705; 0.2506 0.2958 0.4699; 0.7506 0.2958 0.4699; 0.0007 0.7957 0.4125; 0.5007 0.7957 0.4125; 0.7507 0.0457 0.4121; 0.2507 0.0457 0.4121; 0.0007 0.2120 0.4117; 0.5007 0.2120 0.4117; 0.2508 0.4622 0.4112; 0.7508 0.4622 0.4112; 0.0007 0.9641 0.3539; 0.5007 0.9641 0.3539; 0.0007 0.5491 0.3536; 0.5007 0.5491 0.3536; 0.2506 0.2957 0.3521; 0.7506 0.2957 0.3521; 0.7507 0.7173 0.3518; 0.2507 0.7173 0.3518; 0.2507 0.4636 0.2937; 0.7507 0.4636 0.2937; 0.7507 0.0542 0.2934; 0.2507 0.0542 0.2934; 0.5007 0.2256 0.2928; 0.0007 0.2256 0.2928"}}, "run_times": ["a crystal's r²SCAN+rVV10 relaxation in VASP, with steps from PET-MAD, 2 runs (6 atoms): 218 to 370 s each on 8 vCPUs (AMD EPYC, Intel Xeon).", "a search of the faces with the learned potential PET-MAD, 6 runs (48 to 100 atoms): 170 to 1,249 s each on 16 vCPUs (AMD EPYC, Intel Xeon).", "a film's r²SCAN+rVV10 relaxation in VASP, with steps from PET-MAD (48 atoms): 878 s on 16 vCPUs (AMD EPYC).", "a film's r²SCAN+rVV10 relaxation in VASP, with steps from PET-MAD, 3 runs (100 atoms): 1,878 to 2,370 s each on 32 vCPUs (AMD EPYC).", "relaxations with the learned potential PET-MAD, 2 runs (100 atoms): 28 to 34 s each on 8 vCPUs (AMD EPYC, Intel Xeon).", "a film's single points in VASP, in r²SCAN+rVV10, r²SCAN, PBEsol and the LDA, with Bader's charges by critic2 (100 atoms): 4,319 s on 32 vCPUs (Intel Xeon).", "a film's one-shot HSE06 single point in VASP, after one in r²SCAN+rVV10 (100 atoms): 5,402 s on 32 vCPUs (AMD EPYC).", "a crystal's single points in VASP, in r²SCAN+rVV10, r²SCAN, PBEsol and the LDA, with Bader's charges by critic2, 4 runs (6 to 12 atoms): 139 to 361 s each on 8 vCPUs (AMD EPYC).", "a crystal's one-shot HSE06 single point in VASP, after one in r²SCAN+rVV10 (12 atoms): 344 s on 16 vCPUs (AMD EPYC).", "a crystal's one-shot HSE06 single point in VASP, after one in r²SCAN+rVV10, 3 runs (6 atoms): 133 to 351 s each on 8 vCPUs (AMD EPYC).", "a film's single points in VASP, in r²SCAN+rVV10, r²SCAN, PBEsol and the LDA, with Bader's charges by critic2 (48 atoms): 1,056 s on 16 vCPUs (AMD EPYC).", "a film's one-shot HSE06 single point in VASP, after one in r²SCAN+rVV10 (48 atoms): 1,343 s on 16 vCPUs (Intel Xeon).", "a molecule's r²SCAN+rVV10 relaxation in VASP, and its single points in the other functionals, 2 runs (2 to 3 atoms): 239 to 457 s each on 16 vCPUs (AMD EPYC)."]}